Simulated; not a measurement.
{"formula": "TiHg", "space_group": "P4/mmm", "property": "magnetic ground state among collinear orders", "method": {"name": "r²SCAN", "program": "dft", "known_error": "On metals with no moment on V to Ni or in an f shell in our tests, it told rightly whether a magnet has a net moment or is an antiferromagnet in 4 of 7, gave moments to 7 of 18 that have no magnetic order, and made weak magnets' moments several times too large. Its competing phases and elements may have used one too. Put on one zero, their energies agreed within 0.13 meV per atom in nine of ten, but about one magnetic run in fifty ended in another state."}, "notes": ["The moments are spins alone, and a site's is that within a sphere whose radius is about 0.4 of its atom's shortest bond.", "The values with spin–orbit coupling rest on a further run, with no atom moved and the spins started along c. All the others leave it out.", "r²SCAN can give a metal moments that are too large, or that the real one lacks, and can choose the wrong order."], "caution": "Some of these results are doubtful; see the notes after them.", "values": {"magnetic_order": "antiferromagnetic", "kind_of_order_is_decided_in_this_method": true, "net_moment_μB_per_formula_unit": 0.0, "site_moments_μB": {"Ti": [1.0, -1.0]}, "with_spin_orbit": {"sizes_of_spin_moments_μB": {"Ti": 0.99}}, "without_it_on_the_same_k_points": {"sizes_of_spin_moments_μB": {"Ti": 1.0}}, "list_of_orders": [{"order": "the ground state's order (spins opposed in none of the Ti–Ti pairs at 3.00 Å and all at 4.12 Å)", "energy_meV_per_magnetic_atom": -5.7}, {"order": "spins opposed in none of the Ti–Ti pairs at 3.00 Å and half at 4.12 Å", "energy_meV_per_magnetic_atom": -3.9}, {"order": "parallel spins", "energy_meV_per_magnetic_atom": 0}, {"order": "spins opposed in 1/4 of the Ti–Ti pairs at 3.00 Å and all at 4.12 Å", "energy_meV_per_magnetic_atom": 9.3}, {"order": "spins opposed in all of the Ti–Ti pairs at 3.00 Å and none at 4.12 Å", "energy_meV_per_magnetic_atom": 94}]}, "structure": {"cell": {"a": 3.013, "c": 4.099}, "sites": [["Ti", "1a", 0, 0, 0], ["Hg", "1d", 0.5, 0.5, 0.5]], "relaxed_in": "r²SCAN", "starting_structure": "a measured one from the Crystallography Open Database"}, "ground_state": {"method": "r²SCAN", "program": "dft", "energy_above_hull_meV_per_atom": 0}, "notes_on_the_results": {"notes": ["By their coarse meshes of k-points, the list's energies can be several meV off.", "Spins are parallel out to 3.01 Å, and opposed in all of the Ti–Ti pairs at 4.10 Å and in none at 4.26 Å. The spins form alternating (001) layers, 4.1 Å apart.", "This is the lowest state found from nine collinear starts. The list's distances and energies, per Ti, are from rougher runs with fewer k-points, on the structure relaxed from parallel spins. With the two compared states relaxed and with the full k-points, this state lies 6.0 meV per Ti below parallel spins. The list leaves out further states, from +45 up."]}}